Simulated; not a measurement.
{"formula": "Sr4CaO5", "space_group": "I4/m", "property": "self-trapping of a carrier as a small polaron", "of": {"carrier": "electron"}, "method": {"name": "r²SCAN supercell at one k-point, searched from several distortions in PBEsol, with the carrier's self-interaction avoided by taking its energy from an orbital of the distorted, neutral cell and its forces from a run with a twentieth of it", "program": "VASP 6.6.1, with our DFT code for the permittivities", "known_error": "In 34 cases in oxides and halides, of which only three were free holes, it agreed with measurement on whether a carrier traps itself."}, "notes": ["A starting distortion around a single atom was calculated for Sr and Ca, and for no other element.", "The remaining notes are on the crystal's structure and ground state.", "The gap in r²SCAN is typically 20 to 30% too narrow, by our tests."], "structure": {"cell": {"a": 8.044, "c": 5.101}, "sites": [["Sr", "8h", 0.2021, 0.3995, 0], ["Ca", "2a", 0, 0, 0], ["O", "2b", 0, 0, 0.5], ["O", "8h", 0.0952, 0.7102, 0]], "relaxed_in": "r²SCAN", "starting_structure": "a calculated one from the Alexandria database"}, "values": {"trapping_energy_eV": 0.0}, "ground_state": {"method": "r²SCAN", "program": "our DFT code", "energy_above_hull_meV_per_atom": 20, "magnetic_order": "none"}, "notes_on_the_results": {"notes": ["The supercell has 50 atoms, and its images lie 9.5 Å apart. In that cell, at one mean-value k-point, away from Γ, VASP relaxed three starting distortions with PBEsol, in which none bound the electron, and then the likeliest of them with r²SCAN. In r²SCAN, at that k-point, the undistorted cell's lowest empty orbital is 82% on Sr and 18% on Ca, counting only what lies within spheres about the atoms, which would miss much of it if it is s-like.", "No self-trapped electron was found. From the likeliest starting structure it spread too far to count as localised in both functionals, even when the forces that it exerts on the atoms were artificially increased. So the trapping energy is given as 0. A large polaron, wider than the cell, isn't ruled out."]}, "run_times": {"this_property": ["Our DFT code, r²SCAN single point (10 atoms, 48 k-points): 6 s on 4 vCPUs (AMD EPYC).", "Our DFT code, r²SCAN DFPT Γ-point phonons, permittivity and Born charges with their ground state (10 atoms, 48 k-points, further k-points of its own for the field's response): 15 s on 16 vCPUs (AMD EPYC)."]}}